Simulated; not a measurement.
{"formula": "RhPdIn2", "space_group": "P4/mmm", "property": "plasma frequency and Fermi velocity", "method": {"name": "r²SCAN", "program": "The DFT code and BoltzTraP2 26.3.1", "known_error": "In our tests on 28 metals, its plasma frequencies missed the measured ones by 13% in the median and were mostly too high, most of all in the magnets Fe and FeSn, at 1.7 and 2.6 times the measured."}, "notes": ["BoltzTraP2 interpolated the bands from 288 irreducible k-points. The sums over the Fermi surface are at 300 K, without spin–orbit coupling. The plasma frequency is Drude's, unscreened. All electrons are taken to have one mean free path λ, which isn't calculated. Correlations that make electrons heavier are left out."], "structure": {"cell": {"a": 3.155, "c": 6.813}, "sites": [["Rh", "1a", 0, 0, 0], ["Pd", "1b", 0, 0, 0.5], ["In", "2h", 0.5, 0.5, 0.2442]], "relaxed_in": "r²SCAN", "starting_structure": "a calculated one from the Alexandria database"}, "values": {"plasma_frequency_eV": 5.79, "rms_fermi_velocity_1e5_m_per_s": 6.63, "resistivity_times_mean_free_path_1e-16_ohm_m2": 11.6, "lowest_plasma_frequency_eV": 5.16, "highest_plasma_frequency_eV": 6.89, "resistivity_times_mean_free_path_along_best_axis_1e-16_ohm_m2": 9.06, "resistivity_times_mean_free_path_along_worst_axis_1e-16_ohm_m2": 13.6}, "ground_state": {"method": "r²SCAN", "program": "dft", "energy_above_hull_meV_per_atom": 17, "magnetic_order": "none"}, "notes_on_the_results": {"notes": ["The plasma frequency is 5.16 eV in the ab plane and 6.89 along c, with a root mean square of 5.79. On their own k-mesh, these sums have 0.50 states per eV and atom at the Fermi level.", "The resistivity times λ is 13.6 × 10⁻¹⁶ Ω m² in the ab plane and 9.06 along c, with a harmonic mean of 11.6."]}, "run_times": {"this_property": ["r²SCAN single point with band energies, 3 runs (4 atoms, 648 k-points): from 8 s (bands at 126 k-points) to 12 s (bands at 288 k-points) on 4 vCPUs (AMD EPYC), summing to 30 s.", "BoltzTraP2, band interpolation and Boltzmann transport, 2 runs (4 atoms, 5 bands): 8 s (126 irreducible k-points) and 8 s (288 irreducible k-points) on 4 vCPUs (AMD EPYC).", "Together these used 3.1 vCPU-minutes."]}}